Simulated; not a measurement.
{"material": "monolayer HfSe₂ on W(111)", "family": "contacts to monolayer semiconductors", "design": {"channel": "HfSe2", "contact": "W", "face": "(111)"}, "system": "monolayer HfSe₂ on W(111)", "channel": "HfSe₂", "contact": "W", "contact_structure": "bcc", "contact_face": "(111)", "method": "One unstrained sheet on a slab of the contact, relaxed in r²SCAN+rVV10 by our DFT code, with 0.1 eV of Gaussian smearing, from a structure that the learned potential PET-MAD had chosen and relaxed. The Fermi level and the electrostatic potential are from r²SCAN+rVV10 single points in our DFT code. The work of separation is from r²SCAN+rVV10 single points on the whole and its two parts, in our DFT code. The free sheet's HSE06 band edges, from our DFT code, with corrections for spin–orbit coupling and the k-mesh from r²SCAN+rVV10 in VASP 6.6.1 (our patched build), are placed by the electrostatic potential at the sheet's innermost atoms. The values are the cells' weighted mean. The sheet can shift the work function even of this contact's underside, so that is taken from a single point on each bare slab, with the contact's atoms left in place, in r²SCAN+rVV10 in our DFT code. The change in the vacuum level is counted from that bare underside too, so it includes any change that the sheet makes by moving the contact's top atoms.", "check_against_measurements": {"summary": "Against published spectra of 18 monolayers on clean conductors (such as those of Bruix et al.), hole barriers were 0.20 eV off (root mean square, and 0.64 at worst), and the change from one channel to another 0.13 eV off, while three monolayer transistors' electron barriers (Xing et al. and Liu et al.) were 0.16 to 0.63 eV under the calculated ones. The change from one contact to another is much less sure: in those spectra it was 0.23 eV off, no better than predicting no change (0.20), and in devices, mostly of thicker flakes that were calculated as one sheet, it was 0.34 eV off against 0.42, a gain that rests on one laboratory's series, with only 5 of 14 large calculated changes measured at half their size or more. One more measured contact gave no result, as its relaxation didn't settle. A later comparison, with one spectrum each of MoSSe, WSSe, PtTe₂, phosphorene, arsenene and PbI₂ (such as that of Sakano et al.), was worse: their hole barriers were 0.38 eV off (0.73 for phosphorene), and a change of channel 0.41 eV, against 0.73 for predicting none. Beyond those, only the dichalcogenides of Mo and W, PtSe₂, InSe and GaSe were compared. The other properties, the metallic compounds and most of the other contacts weren't.", "properties": {"electron barrier": {"bar": "missed, with an error of 0.23 eV in a change of contact in spectra, against 0.20 for predicting no change, though it met the bar in devices and, over all the spectra, for a change of channel", "least_change_taken_as_resolved": "0.45 eV"}, "hole barrier": {"bar": "missed, with an error of 0.23 eV in a change of contact in spectra, against 0.20 for predicting no change, though it met the bar in devices and, over all the spectra, for a change of channel", "least_change_taken_as_resolved": "0.45 eV"}}, "failed": {"a barrier's change between two contacts, against spectra": "an error in a change of 0.23 eV, against a bar of 0.40 and 0.20 for predicting no change, though it beat that against devices"}}, "limits": "This is an ideal, clean and static contact to an undoped sheet, unlike a metal that is evaporated straight onto one. The free sheet's edges are moved rigidly, which leaves out the contact's screening of the gap and the mixing of their states. Barriers read from transistors can be far lower. Only pure Fe, Co and Ni have spin, and no charge density wave is looked for, though a contact's free top layer can relax into one. A thin slab's work function and the change in its vacuum level swing with its thickness, and the sheet can settle differently on each slab. Here the two slabs' changes are 0.00 eV apart (0.1% of the work function).", "caution": "Some of these results are doubtful; see the notes after them.", "definitions": "The electron barrier is the sheet's conduction edge less the Fermi level, and the hole barrier the Fermi level less its valence edge. The spacing is between the two facing planes of atoms. The work of separation parts the two without letting either relax.", "free_sheet": {"structure": "1T", "lattice_A": [3.754, 3.754], "ionisation_energy_eV": 5.908, "electron_affinity_eV": 4.772}, "values": {"electron_barrier_eV": 0.255, "hole_barrier_eV": 0.881, "work_function_of_slab_underside_eV": 4.275, "vacuum_level_change_on_adding_sheet_eV": 0.537, "rigid_work_of_separation_J_per_m2": 1.653, "spacing_between_outer_planes_A": 1.961}, "cells": [{"contact_thickness": "9 planes", "contact_strains": [0.0093, 0.0093], "area_A2": 158.7, "weight": 0.5, "values": {"electron_barrier_eV": 0.262, "hole_barrier_eV": 0.874, "work_function_of_slab_underside_eV": 4.268, "vacuum_level_change_on_adding_sheet_eV": 0.539, "rigid_work_of_separation_J_per_m2": 1.677, "spacing_between_outer_planes_A": 1.932}, "largest_force_eV_per_A": 0.029, "structure_from_learned_potential": {"cell_A": [[-9.386, -9.754, 0.0], [3.754, -13.006, 0.0], [0.0, 0.0, 26.243]], "symbols": ["Hf", "Se", "Se", "Hf", "Se", "Se", "Hf", "Se", "Se", "Hf", "Se", "Se", "Hf", "Se", "Se", "Hf", "Se", "Se", "Hf", "Se", "Se", "Hf", "Se", "Se", "Hf", "Se", "Se", "Hf", "Se", "Se", "Hf", "Se", "Se", "Hf", "Se", "Se", "Hf", "Se", "Se", "W", "W", "W", "W", "W", "W", "W", "W", "W", "W", "W", "W", "W", "W", "W", "W", "W", "W", "W", "W", "W", "W", "W", "W", "W", "W", "W", "W", "W", "W", "W", "W", "W", "W", "W", "W", "W", "W", "W", "W", "W", "W", "W", "W", "W", "W", "W", "W", "W", "W", "W", "W", "W", "W", "W", "W", "W", "W", "W", "W", "W", "W", "W", "W", "W", "W", "W", "W", "W", "W", "W", "W", "W", "W", "W", "W", "W", "W", "W", "W", "W"], "positions_A": [[-9.357, -42.286, 17.472], [-9.405, -40.182, 19.219], [-7.548, -40.902, 15.92], [-11.337, -38.998, 17.868], [-11.357, -36.729, 19.243], [-9.4, -37.882, 16.347], [-13.221, -35.712, 17.523], [-13.184, -33.488, 18.965], [-11.213, -34.778, 16.07], [-7.459, -39.025, 17.841], [-7.397, -36.772, 19.222], [-5.781, -37.881, 16.042], [-9.376, -35.651, 17.865], [-9.328, -33.338, 19.006], [-7.71, -34.789, 15.939], [-11.327, -32.468, 17.418], [-11.2, -30.317, 18.938], [-9.445, -31.521, 15.616], [-5.602, -35.664, 17.483], [-5.658, -33.484, 18.937], [-3.851, -34.698, 15.689], [-7.451, -32.448, 17.261], [-7.523, -30.309, 18.792], [-5.5, -31.366, 15.613], [-9.41, -29.285, 17.265], [-9.244, -27.215, 19.005], [-7.595, -28.048, 15.616], [-3.732, -32.518, 17.41], [-3.975, -30.361, 19.017], [-1.803, -31.244, 16.057], [-5.69, -29.186, 17.282], [-5.7, -27.109, 18.957], [-3.548, -28.211, 15.974], [-7.492, -25.926, 17.414], [-7.454, -23.796, 18.949], [-5.534, -24.951, 15.703], [-5.643, -22.716, 17.302], [-5.659, -20.604, 18.945], [-3.775, -21.524, 15.676], [-3.759, -15.17, 13.816], [-5.038, -10.819, 13.878], [-6.33, -6.575, 13.887], [-0.525, -11.948, 13.884], [-1.882, -7.584, 14.026], [-3.096, -3.23, 13.88], [2.502, -8.708, 13.881], [1.23, -4.241, 13.874], [-0.006, 0.006, 13.969], [-6.264, -15.908, 13.082], [-7.504, -11.543, 13.048], [-5.02, -20.231, 13.047], [-3.133, -12.633, 13.087], [-4.371, -8.284, 13.067], [-1.866, -16.981, 13.089], [-0.029, -9.396, 13.072], [-1.237, -5.078, 13.069], [1.261, -13.739, 13.045], [0.626, -6.864, 12.235], [-0.626, -2.529, 12.235], [1.877, -11.2, 12.235], [-5.632, -13.367, 12.235], [-6.883, -9.032, 12.235], [-4.38, -17.702, 12.235], [-2.503, -10.116, 12.235], [-3.754, -5.78, 12.235], [-1.252, -14.451, 12.235], [-1.877, -7.587, 11.307], [-3.129, -3.252, 11.307], [-0.626, -11.922, 11.307], [1.252, -4.335, 11.307], [3.754, -13.006, 11.307], [2.503, -8.671, 11.307], [-5.006, -10.838, 11.307], [-6.257, -6.503, 11.307], [-3.754, -15.174, 11.307], [-4.38, -8.309, 10.394], [-1.877, -16.98, 10.394], [-3.129, -12.645, 10.394], [-1.252, -5.058, 10.394], [1.252, -13.728, 10.394], [0.0, -9.393, 10.394], [-7.509, -11.561, 10.394], [-5.006, -20.231, 10.394], [-6.257, -15.896, 10.394], [-6.883, -9.032, 9.481], [-4.38, -17.702, 9.481], [-5.632, -13.367, 9.481], [-3.754, -5.78, 9.481], [-1.252, -14.451, 9.481], [-2.503, -10.116, 9.481], [-0.626, -2.529, 9.481], [1.877, -11.2, 9.481], [0.626, -6.864, 9.481], [3.754, -13.006, 8.506], [2.503, -8.671, 8.506], [1.252, -4.335, 8.506], [-6.257, -6.503, 8.506], [-3.754, -15.174, 8.506], [-5.006, -10.838, 8.506], [-3.129, -3.252, 8.506], [-0.626, -11.922, 8.506], [-1.877, -7.587, 8.506], [1.252, -13.728, 7.723], [0.0, -9.393, 7.723], [-1.252, -5.058, 7.723], [-5.006, -20.231, 7.723], [-6.257, -15.896, 7.723], [-7.509, -11.561, 7.723], [-1.877, -16.98, 7.723], [-3.129, -12.645, 7.723], [-4.38, -8.309, 7.723], [-1.252, -14.451, 7.0], [-2.503, -10.116, 7.0], [-3.754, -5.78, 7.0], [1.877, -11.2, 7.0], [0.626, -6.864, 7.0], [-0.626, -2.529, 7.0], [-4.38, -17.702, 7.0], [-5.632, -13.367, 7.0], [-6.883, -9.032, 7.0]]}, "structure_after_dft": {"cell_A": [[-9.386, -9.754, 0.0], [3.754, -13.006, 0.0], [0.0, 0.0, 26.243]], "symbols": ["Hf", "Se", "Se", "Hf", "Se", "Se", "Hf", "Se", "Se", "Hf", "Se", "Se", "Hf", "Se", "Se", "Hf", "Se", "Se", "Hf", "Se", "Se", "Hf", "Se", "Se", "Hf", "Se", "Se", "Hf", "Se", "Se", "Hf", "Se", "Se", "Hf", "Se", "Se", "Hf", "Se", "Se", "W", "W", "W", "W", "W", "W", "W", "W", "W", "W", "W", "W", "W", "W", "W", "W", "W", "W", "W", "W", "W", "W", "W", "W", "W", "W", "W", "W", "W", "W", "W", "W", "W", "W", "W", "W", "W", "W", "W", "W", "W", "W", "W", "W", "W", "W", "W", "W", "W", "W", "W", "W", "W", "W", "W", "W", "W", "W", "W", "W", "W", "W", "W", "W", "W", "W", "W", "W", "W", "W", "W", "W", "W", "W", "W", "W", "W", "W", "W", "W", "W"], "positions_A": [[-9.368, -42.304, 17.406], [-9.361, -40.185, 19.166], [-7.557, -40.84, 15.872], [-11.314, -39.022, 17.872], [-11.391, -36.726, 19.212], [-9.42, -37.855, 16.316], [-13.272, -35.67, 17.499], [-13.188, -33.472, 18.984], [-11.244, -34.765, 16.048], [-7.441, -38.937, 17.809], [-7.401, -36.712, 19.18], [-5.764, -37.842, 16.009], [-9.429, -35.634, 17.855], [-9.347, -33.296, 18.937], [-7.731, -34.801, 15.928], [-11.403, -32.462, 17.384], [-11.198, -30.288, 18.878], [-9.448, -31.547, 15.578], [-5.557, -35.615, 17.435], [-5.66, -33.456, 18.907], [-3.825, -34.728, 15.613], [-7.417, -32.444, 17.194], [-7.543, -30.298, 18.71], [-5.459, -31.332, 15.578], [-9.427, -29.282, 17.178], [-9.24, -27.2, 18.926], [-7.592, -28.005, 15.587], [-3.689, -32.568, 17.372], [-3.984, -30.376, 18.968], [-1.805, -31.221, 16.03], [-5.692, -29.155, 17.253], [-5.719, -27.099, 18.94], [-3.531, -28.191, 15.993], [-7.475, -25.834, 17.403], [-7.47, -23.762, 18.972], [-5.523, -24.901, 15.649], [-5.65, -22.702, 17.316], [-5.643, -20.579, 18.95], [-3.829, -21.515, 15.601], [-3.764, -15.17, 13.829], [-5.026, -10.815, 13.882], [-6.326, -6.576, 13.9], [-0.542, -11.948, 13.896], [-1.881, -7.581, 13.974], [-3.093, -3.242, 13.888], [2.489, -8.696, 13.884], [1.246, -4.266, 13.884], [-0.008, -0.0, 13.956], [-6.27, -15.9, 13.116], [-7.505, -11.549, 13.079], [-5.021, -20.233, 13.08], [-3.121, -12.628, 13.127], [-4.378, -8.28, 13.09], [-1.869, -16.999, 13.137], [-0.03, -9.404, 13.097], [-1.227, -5.075, 13.091], [1.26, -13.739, 13.075], [0.626, -6.864, 12.254], [-0.626, -2.529, 12.254], [1.877, -11.2, 12.254], [-5.632, -13.367, 12.254], [-6.883, -9.032, 12.254], [-4.38, -17.702, 12.254], [-2.503, -10.116, 12.254], [-3.754, -5.78, 12.254], [-1.252, -14.451, 12.254], [-1.877, -7.587, 11.307], [-3.129, -3.252, 11.307], [-0.626, -11.922, 11.307], [1.252, -4.335, 11.307], [3.754, -13.006, 11.307], [2.503, -8.671, 11.307], [-5.006, -10.838, 11.307], [-6.257, -6.503, 11.307], [-3.754, -15.174, 11.307], [-4.38, -8.309, 10.394], [-1.877, -16.98, 10.394], [-3.129, -12.645, 10.394], [-1.252, -5.058, 10.394], [1.252, -13.728, 10.394], [0.0, -9.393, 10.394], [-7.509, -11.561, 10.394], [-5.006, -20.231, 10.394], [-6.257, -15.896, 10.394], [-6.883, -9.032, 9.523], [-4.38, -17.702, 9.523], [-5.632, -13.367, 9.523], [-3.754, -5.78, 9.523], [-1.252, -14.451, 9.523], [-2.503, -10.116, 9.523], [-0.626, -2.529, 9.523], [1.877, -11.2, 9.523], [0.626, -6.864, 9.523], [3.754, -13.006, 8.47], [2.503, -8.671, 8.47], [1.252, -4.335, 8.47], [-6.257, -6.503, 8.47], [-3.754, -15.174, 8.47], [-5.006, -10.838, 8.47], [-3.129, -3.252, 8.47], [-0.626, -11.922, 8.47], [-1.877, -7.587, 8.47], [1.252, -13.728, 7.761], [0.0, -9.393, 7.761], [-1.252, -5.058, 7.761], [-5.006, -20.231, 7.761], [-6.257, -15.896, 7.761], [-7.509, -11.561, 7.761], [-1.877, -16.98, 7.761], [-3.129, -12.645, 7.761], [-4.38, -8.309, 7.761], [-1.252, -14.451, 7.053], [-2.503, -10.116, 7.053], [-3.754, -5.78, 7.053], [1.877, -11.2, 7.053], [0.626, -6.864, 7.053], [-0.626, -2.529, 7.053], [-4.38, -17.702, 7.053], [-5.632, -13.367, 7.053], [-6.883, -9.032, 7.053]]}}, {"contact_thickness": "10 planes", "contact_strains": [0.0093, 0.0093], "area_A2": 158.7, "weight": 0.5, "values": {"electron_barrier_eV": 0.248, "hole_barrier_eV": 0.888, "work_function_of_slab_underside_eV": 4.281, "vacuum_level_change_on_adding_sheet_eV": 0.534, "rigid_work_of_separation_J_per_m2": 1.629, "spacing_between_outer_planes_A": 1.99}, "largest_force_eV_per_A": 0.021, "structure_from_learned_potential": {"cell_A": [[-9.386, -9.754, 0.0], [3.754, -13.006, 0.0], [0.0, 0.0, 27.138]], "symbols": ["Hf", "Se", "Se", "Hf", "Se", "Se", "Hf", "Se", "Se", "Hf", "Se", "Se", "Hf", "Se", "Se", "Hf", "Se", "Se", "Hf", "Se", "Se", "Hf", "Se", "Se", "Hf", "Se", "Se", "Hf", "Se", "Se", "Hf", "Se", "Se", "Hf", "Se", "Se", "Hf", "Se", "Se", "W", "W", "W", "W", "W", "W", "W", "W", "W", "W", "W", "W", "W", "W", "W", "W", "W", "W", "W", "W", "W", "W", "W", "W", "W", "W", "W", "W", "W", "W", "W", "W", "W", "W", "W", "W", "W", "W", "W", "W", "W", "W", "W", "W", "W", "W", "W", "W", "W", "W", "W", "W", "W", "W", "W", "W", "W", "W", "W", "W", "W", "W", "W", "W", "W", "W", "W", "W", "W", "W", "W", "W", "W", "W", "W", "W", "W", "W", "W", "W", "W", "W", "W", "W", "W", "W", "W", "W", "W", "W"], "positions_A": [[-5.001, -28.201, 18.316], [-5.241, -26.041, 19.918], [-3.069, -26.932, 16.961], [-6.952, -24.865, 18.181], [-6.961, -22.788, 19.856], [-4.813, -23.891, 16.869], [-8.753, -21.603, 18.316], [-8.72, -19.476, 19.855], [-6.802, -20.623, 16.605], [-3.219, -24.921, 18.766], [-3.234, -22.652, 20.138], [-1.281, -23.814, 17.244], [-5.098, -21.635, 18.419], [-5.06, -19.415, 19.866], [-3.097, -20.698, 16.958], [-6.907, -18.396, 18.209], [-6.93, -16.285, 19.856], [-5.041, -17.199, 16.585], [-1.258, -21.576, 18.751], [-1.21, -19.268, 19.904], [0.415, -20.717, 16.83], [-3.206, -18.392, 18.315], [-3.077, -16.245, 19.842], [-1.318, -17.438, 16.516], [-4.995, -15.205, 18.389], [-5.04, -13.096, 20.124], [-3.186, -13.827, 16.833], [0.668, -18.382, 18.165], [0.601, -16.236, 19.691], [2.62, -17.294, 16.515], [-1.287, -15.205, 18.172], [-1.122, -13.136, 19.909], [0.528, -13.971, 16.515], [-3.092, -11.941, 18.743], [-3.037, -9.687, 20.12], [-1.414, -10.803, 16.942], [-1.237, -8.589, 18.385], [-1.295, -6.408, 19.841], [0.518, -7.622, 16.592], [-3.822, -15.24, 14.774], [-5.009, -10.836, 14.712], [-6.287, -6.483, 14.77], [-0.594, -11.903, 14.772], [-1.78, -7.611, 14.775], [-3.134, -3.25, 14.907], [2.496, -8.667, 14.86], [1.25, -4.37, 14.771], [-0.023, 0.092, 14.766], [-6.271, -15.897, 13.941], [-7.515, -11.572, 13.976], [-5.001, -20.214, 13.941], [-3.117, -12.644, 13.979], [-4.385, -8.299, 13.98], [-1.868, -16.955, 13.959], [0.01, -9.403, 13.939], [-1.278, -5.061, 13.964], [1.266, -13.748, 13.962], [0.626, -6.864, 13.13], [-0.626, -2.529, 13.13], [1.877, -11.2, 13.13], [-5.632, -13.367, 13.13], [-6.883, -9.032, 13.13], [-4.38, -17.702, 13.13], [-2.503, -10.116, 13.13], [-3.754, -5.78, 13.13], [-1.252, -14.451, 13.13], [-1.877, -7.587, 12.22], [-3.129, -3.252, 12.22], [-0.626, -11.922, 12.22], [1.252, -4.335, 12.22], [3.754, -13.006, 12.22], [2.503, -8.671, 12.22], [-5.006, -10.838, 12.22], [-6.257, -6.503, 12.22], [-3.754, -15.174, 12.22], [-4.38, -8.309, 11.29], [-1.877, -16.98, 11.29], [-3.129, -12.645, 11.29], [-1.252, -5.058, 11.29], [1.252, -13.728, 11.29], [0.0, -9.393, 11.29], [-7.509, -11.561, 11.29], [-5.006, -20.231, 11.29], [-6.257, -15.896, 11.29], [-6.883, -9.032, 10.388], [-4.38, -17.702, 10.388], [-5.632, -13.367, 10.388], [-3.754, -5.78, 10.388], [-1.252, -14.451, 10.388], [-2.503, -10.116, 10.388], [-0.626, -2.529, 10.388], [1.877, -11.2, 10.388], [0.626, -6.864, 10.388], [3.754, -13.006, 9.471], [2.503, -8.671, 9.471], [1.252, -4.335, 9.471], [-6.257, -6.503, 9.471], [-3.754, -15.174, 9.471], [-5.006, -10.838, 9.471], [-3.129, -3.252, 9.471], [-0.626, -11.922, 9.471], [-1.877, -7.587, 9.471], [1.252, -13.728, 8.487], [0.0, -9.393, 8.487], [-1.252, -5.058, 8.487], [-5.006, -20.231, 8.487], [-6.257, -15.896, 8.487], [-7.509, -11.561, 8.487], [-1.877, -16.98, 8.487], [-3.129, -12.645, 8.487], [-4.38, -8.309, 8.487], [-1.252, -14.451, 7.716], [-2.503, -10.116, 7.716], [-3.754, -5.78, 7.716], [1.877, -11.2, 7.716], [0.626, -6.864, 7.716], [-0.626, -2.529, 7.716], [-4.38, -17.702, 7.716], [-5.632, -13.367, 7.716], [-6.883, -9.032, 7.716], [-3.754, -15.174, 7.0], [-5.006, -10.838, 7.0], [-6.257, -6.503, 7.0], [-0.626, -11.922, 7.0], [-1.877, -7.587, 7.0], [0.626, -16.257, 7.0], [2.503, -8.671, 7.0], [1.252, -4.335, 7.0], [0.0, 0.0, 7.0]]}, "structure_after_dft": {"cell_A": [[-9.386, -9.754, 0.0], [3.754, -13.006, 0.0], [0.0, 0.0, 27.138]], "symbols": ["Hf", "Se", "Se", "Hf", "Se", "Se", "Hf", "Se", "Se", "Hf", "Se", "Se", "Hf", "Se", "Se", "Hf", "Se", "Se", "Hf", "Se", "Se", "Hf", "Se", "Se", "Hf", "Se", "Se", "Hf", "Se", "Se", "Hf", "Se", "Se", "Hf", "Se", "Se", "Hf", "Se", "Se", "W", "W", "W", "W", "W", "W", "W", "W", "W", "W", "W", "W", "W", "W", "W", "W", "W", "W", "W", "W", "W", "W", "W", "W", "W", "W", "W", "W", "W", "W", "W", "W", "W", "W", "W", "W", "W", "W", "W", "W", "W", "W", "W", "W", "W", "W", "W", "W", "W", "W", "W", "W", "W", "W", "W", "W", "W", "W", "W", "W", "W", "W", "W", "W", "W", "W", "W", "W", "W", "W", "W", "W", "W", "W", "W", "W", "W", "W", "W", "W", "W", "W", "W", "W", "W", "W", "W", "W", "W", "W"], "positions_A": [[-4.951, -28.272, 18.324], [-5.221, -26.052, 19.886], [-3.075, -26.976, 16.926], [-6.942, -24.843, 18.199], [-6.972, -22.781, 19.864], [-4.826, -23.875, 16.888], [-8.726, -21.515, 18.33], [-8.737, -19.462, 19.924], [-6.825, -20.567, 16.584], [-3.178, -24.969, 18.732], [-3.261, -22.679, 20.088], [-1.29, -23.806, 17.19], [-5.145, -21.592, 18.4], [-5.062, -19.428, 19.932], [-3.141, -20.663, 16.924], [-6.91, -18.395, 18.272], [-6.922, -16.275, 19.923], [-5.071, -17.24, 16.567], [-1.323, -21.582, 18.711], [-1.232, -19.275, 19.872], [0.438, -20.706, 16.849], [-3.292, -18.401, 18.331], [-3.08, -16.244, 19.85], [-1.313, -17.43, 16.522], [-5.021, -15.258, 18.374], [-4.998, -13.096, 20.076], [-3.196, -13.845, 16.848], [0.686, -18.397, 18.178], [0.596, -16.232, 19.676], [2.618, -17.286, 16.52], [-1.309, -15.199, 18.186], [-1.131, -13.104, 19.872], [0.53, -13.968, 16.521], [-3.075, -11.863, 18.697], [-3.054, -9.642, 20.072], [-1.371, -10.777, 16.905], [-1.174, -8.566, 18.365], [-1.289, -6.401, 19.853], [0.573, -7.628, 16.562], [-3.812, -15.204, 14.755], [-5.008, -10.84, 14.692], [-6.261, -6.469, 14.752], [-0.593, -11.934, 14.756], [-1.824, -7.621, 14.756], [-3.131, -3.249, 14.837], [2.499, -8.669, 14.827], [1.221, -4.354, 14.753], [0.008, 0.056, 14.75], [-6.27, -15.902, 13.943], [-7.526, -11.567, 13.967], [-5.005, -20.218, 13.942], [-3.115, -12.658, 13.972], [-4.375, -8.291, 13.972], [-1.874, -16.951, 13.962], [0.01, -9.401, 13.941], [-1.28, -5.068, 13.964], [1.274, -13.746, 13.963], [0.626, -6.864, 13.155], [-0.626, -2.529, 13.155], [1.877, -11.2, 13.155], [-5.632, -13.367, 13.155], [-6.883, -9.032, 13.155], [-4.38, -17.702, 13.155], [-2.503, -10.116, 13.155], [-3.754, -5.78, 13.155], [-1.252, -14.451, 13.155], [-1.877, -7.587, 12.186], [-3.129, -3.252, 12.186], [-0.626, -11.922, 12.186], [1.252, -4.335, 12.186], [3.754, -13.006, 12.186], [2.503, -8.671, 12.186], [-5.006, -10.838, 12.186], [-6.257, -6.503, 12.186], [-3.754, -15.174, 12.186], [-4.38, -8.309, 11.315], [-1.877, -16.98, 11.315], [-3.129, -12.645, 11.315], [-1.252, -5.058, 11.315], [1.252, -13.728, 11.315], [0.0, -9.393, 11.315], [-7.509, -11.561, 11.315], [-5.006, -20.231, 11.315], [-6.257, -15.896, 11.315], [-6.883, -9.032, 10.359], [-4.38, -17.702, 10.359], [-5.632, -13.367, 10.359], [-3.754, -5.78, 10.359], [-1.252, -14.451, 10.359], [-2.503, -10.116, 10.359], [-0.626, -2.529, 10.359], [1.877, -11.2, 10.359], [0.626, -6.864, 10.359], [3.754, -13.006, 9.502], [2.503, -8.671, 9.502], [1.252, -4.335, 9.502], [-6.257, -6.503, 9.502], [-3.754, -15.174, 9.502], [-5.006, -10.838, 9.502], [-3.129, -3.252, 9.502], [-0.626, -11.922, 9.502], [-1.877, -7.587, 9.502], [1.252, -13.728, 8.423], [0.0, -9.393, 8.423], [-1.252, -5.058, 8.423], [-5.006, -20.231, 8.423], [-6.257, -15.896, 8.423], [-7.509, -11.561, 8.423], [-1.877, -16.98, 8.423], [-3.129, -12.645, 8.423], [-4.38, -8.309, 8.423], [-1.252, -14.451, 7.748], [-2.503, -10.116, 7.748], [-3.754, -5.78, 7.748], [1.877, -11.2, 7.748], [0.626, -6.864, 7.748], [-0.626, -2.529, 7.748], [-4.38, -17.702, 7.748], [-5.632, -13.367, 7.748], [-6.883, -9.032, 7.748], [-3.754, -15.174, 7.032], [-5.006, -10.838, 7.032], [-6.257, -6.503, 7.032], [-0.626, -11.922, 7.032], [-1.877, -7.587, 7.032], [0.626, -16.257, 7.032], [2.503, -8.671, 7.032], [1.252, -4.335, 7.032], [0.0, 0.0, 7.032]]}}], "notes_on_the_results": {"notes": ["in the first cell, the atoms of the sheet's lowest plane lie from 1.68 to 2.42 Å over the contact's top plane, and the barriers are means over places that differ by up to 0.42 eV", "in the second cell, the atoms of the sheet's lowest plane lie from 1.76 to 2.43 Å over the contact's top plane, and the barriers are means over places that differ by up to 0.46 eV", "in the slab's own method the sheet's conduction edge lies at +0.08 eV from the Fermi level, so with 0.1 eV of smearing electrons enter that band and hold the Fermi level there; the electron barrier uses HSE06's edge with its spin–orbit shift, which lies at +0.17 eV from that one", "the sheet is chemically bound, by over 1 J/m², so mixed states may lie in its gap, and the barriers only say where the free sheet's edges would lie"]}, "run_times": ["starting structure from the learned potential PET-MAD, 2 runs (120 to 129 atoms): 100 to 115 s each on 16 vCPUs (AMD EPYC, Intel Xeon).", "r²SCAN+rVV10 relaxation in our DFT code, 2 runs (120 to 129 atoms): 668 to 1,117 s each on 60 vCPUs (AMD EPYC).", "r²SCAN+rVV10 single point in our DFT code, 2 runs (120 to 129 atoms): 380 to 854 s each on 60 vCPUs (AMD EPYC).", "r²SCAN+rVV10 single points on the whole and its two parts in our DFT code, 2 runs (120 to 129 atoms): 368 to 874 s each on 60 vCPUs (AMD EPYC, Intel Xeon).", "single point in r²SCAN+rVV10, in our DFT code, 2 runs (81 to 90 atoms): 133 to 142 s each on 16 vCPUs (Intel Xeon)."]}